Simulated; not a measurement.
{"formula": "Ni8Ga2P", "space_group": "Immm", "property": "plasma frequency and Fermi velocity", "method": {"name": "r²SCAN", "program": "The DFT code and BoltzTraP2 26.3.1", "known_error": "In our tests on 28 metals, its plasma frequencies missed the measured ones by 13% in the median and were mostly too high, most of all in the magnets Fe and FeSn, at 1.7 and 2.6 times the measured."}, "notes": ["BoltzTraP2 interpolated the bands from 2044 irreducible k-points. The sums over the Fermi surface are at 300 K, without spin–orbit coupling. The plasma frequency is Drude's, unscreened. All electrons are taken to have one mean free path λ, which isn't calculated. Correlations that make electrons heavier are left out."], "structure": {"cell": {"a": 4.01, "b": 5.108, "c": 12.089}, "sites": [["Ni", "4g", 0, 0.2476, 0], ["Ni", "4i", 0, 0, 0.1825], ["Ni", "8l", 0, 0.244, 0.361], ["Ga", "4j", 0.5, 0, 0.3171], ["P", "2b", 0, 0.5, 0.5]], "relaxed_in": "r²SCAN", "starting_structure": "a calculated one from the Alexandria database"}, "values": {"plasma_frequency_eV": 3.68, "rms_fermi_velocity_1e5_m_per_s": 3.16, "resistivity_times_mean_free_path_1e-16_ohm_m2": 13.0, "lowest_plasma_frequency_eV": 3.05, "highest_plasma_frequency_eV": 4.08, "resistivity_times_mean_free_path_along_best_axis_1e-16_ohm_m2": 9.98, "resistivity_times_mean_free_path_along_worst_axis_1e-16_ohm_m2": 19.4}, "ground_state": {"method": "r²SCAN", "program": "dft", "energy_above_hull_meV_per_atom": 79, "magnetic_order": "none"}, "notes_on_the_results": {"notes": ["The plasma frequency is 4.08 eV along a, 3.83 along c and 3.05 along b, with a root mean square of 3.68. On their own k-mesh, these sums have 0.58 states per eV and atom at the Fermi level.", "The resistivity times λ is 9.98 × 10⁻¹⁶ Ω m² along a, 12.7 along c and 19.4 along b, with a harmonic mean of 13.0."]}, "run_times": {"this_property": ["r²SCAN single point with band energies, 9 runs (11 atoms, 432 k-points): from 10 s (bands at 320 k-points) to 48 s (bands at 711 k-points) on 16 vCPUs, summing to 3.2 min.", "BoltzTraP2, band interpolation and Boltzmann transport, 4 runs (11 atoms, 8 bands): from 6 s (110 irreducible k-points) to 34 s (2,044 irreducible k-points) on 4 vCPUs (AMD EPYC), summing to 58 s.", "Together these used 55 vCPU-minutes."]}}